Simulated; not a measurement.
{"formula": "EuZnAsF", "space_group": "P4/nmm", "property": "phonon spectrum", "method": {"name": "harmonic phonons by finite displacements in r²SCAN", "program": "The DFT code for the forces and phonopy 4.13 for the interpolation, with our own scripts for the force constants and sums", "known_error": "In our tests of r²SCAN on magnetic insulators, mostly with a U, the highest optical frequency at Γ, without any longitudinal shift, was typically 1% from the measured one and at worst 35% (17 crystals), and the entropy, which lacks the spins' part, up to 22% too low (4)."}, "notes": ["The force constants are from frozen waves at 6 distinct wavevectors, on a superlattice that is at least 8 Å across.", "Its magnetic state has less symmetry than its space group, as has any distortion that comes with it, which can split modes, and where it makes two kinds of one named point, the softer is listed.", "On a superlattice under 10 Å across the displacements may be off by 5% or more, since it has few of the long waves on which they rest.", "The sums over the modes are given whether or not the crystal survives to each temperature, and leave out anharmonicity, thermal expansion and the spins' part.", "An instability between the calculated wavevectors could be missed, as could a weak one to a uniform strain.", "The Debye temperature is that of a Debye spectrum with the same mean frequency, and can lie far from the usual one, which rests on the sound waves.", "The dispersion's lines are in the reciprocal axes of the conventional cell, and run from Γ up to the wave that doubles the primitive cell. A point with * is interpolated, which is least sure for the lowest branches, and can make a real mode imaginary. On a superlattice under 10 Å across, a low mode with * can be off by half or more, as one was in our test of HfVGe. The moments make some equivalent directions unlike. Each line is only one of those, and its indices don't say which. Without the LO–TO splitting, its longitudinal modes may be too low at ζ = 0, and any interpolated point is less sure.", "The remaining notes are on the crystal's structure and ground state.", "r²SCAN can make the volume of a compound of divalent Eu 5% too small.", "r²SCAN puts europium's filled 4f states too high, so the real gap may be much wider than r²SCAN's.", "r²SCAN can choose the wrong magnetic order, or give one to a crystal that really has none."], "caution": "Some of these results are doubtful; see the notes after them.", "structure": {"origin_choice": 2, "cell": {"a": 4.072, "c": 8.969}, "sites": [["Eu", "2c", 0.25, 0.25, 0.3402], ["Zn", "2a", 0.75, 0.25, 0], ["As", "2c", 0.25, 0.25, 0.8275], ["F", "2b", 0.75, 0.25, 0.5]], "relaxed_in": "r²SCAN", "starting_structure": "a calculated one from the Open Quantum Materials Database"}, "values": {"has_imaginary_modes": false, "highest_frequency_cm-1": 306, "optical_frequencies_at_gamma_cm-1": [70, 70, 75, 75, 82, 108, 108, 125, 126, 154, 154, 184, 184, 186, 208, 216, 216, 233, 277, 288, 289], "frequencies_at_zone_boundary_cm-1": {"Z": [38, 38, 45, 45, 57, 62, 88, 89, 105, 105, 127, 132, 153, 153, 184, 184, 186, 216, 216, 230, 231, 288, 288, 306], "X": [60, 60, 73, 73, 84, 84, 89, 89, 122, 122, 129, 129, 169, 169, 188, 188, 201, 201, 243, 243, 255, 255, 266, 266], "R": [66, 66, 74, 74, 77, 77, 83, 83, 122, 122, 133, 133, 170, 170, 189, 189, 199, 199, 243, 243, 255, 255, 267, 267], "A": [77, 77, 83, 83, 88, 88, 105, 105, 117, 118, 128, 128, 179, 180, 184, 184, 197, 198, 211, 211, 239, 239, 305, 305], "M": [77, 77, 81, 81, 90, 90, 105, 105, 119, 119, 127, 127, 181, 181, 181, 182, 197, 198, 210, 210, 239, 239, 306, 306]}, "dispersion_cm-1": {"(ζ, 0, 0)": {"ζ = 0": [0, 0, 0, 70, 70, 75, 75, 82, 108, 109, 125, 126, 154, 154, 184, 184, 186, 208, 215, 216, 233, 277, 288, 289], "ζ = 1/8*": [21, 24, 42, 70, 71, 72, 76, 95, 106, 114, 121, 124, 155, 163, 183, 185, 186, 207, 219, 220, 234, 273, 286, 287], "ζ = 1/4*": [41, 46, 65, 70, 76, 78, 79, 101, 112, 115, 121, 127, 158, 176, 180, 186, 187, 206, 228, 230, 239, 264, 279, 283], "ζ = 3/8*": [56, 59, 66, 73, 78, 81, 92, 98, 117, 119, 121, 135, 163, 175, 184, 187, 195, 205, 237, 240, 252, 253, 268, 276], "ζ = 1/2": [60, 60, 73, 73, 84, 84, 89, 89, 122, 122, 129, 129, 169, 169, 188, 188, 201, 201, 243, 243, 255, 255, 266, 266]}, "(ζ, ζ, 0)": {"ζ = 0": [0, 0, 0, 70, 70, 75, 75, 82, 108, 109, 125, 126, 154, 154, 184, 184, 186, 208, 215, 216, 233, 277, 288, 289], "ζ = 1/8*": [32, 34, 56, 64, 71, 75, 88, 96, 112, 112, 116, 123, 161, 165, 181, 186, 186, 207, 214, 232, 234, 270, 278, 291], "ζ = 1/4*": [51, 63, 66, 76, 80, 99, 100, 105, 109, 116, 119, 123, 170, 177, 177, 188, 193, 206, 209, 237, 249, 254, 266, 298], "ζ = 3/8*": [64, 78, 79, 79, 84, 96, 102, 110, 115, 123, 123, 125, 177, 178, 181, 183, 202, 205, 208, 215, 239, 243, 295, 304], "ζ = 1/2": [77, 77, 81, 81, 90, 90, 105, 105, 119, 119, 127, 127, 181, 181, 181, 182, 197, 198, 210, 210, 239, 239, 306, 306]}, "(0, 0, ζ)": {"ζ = 0": [0, 0, 0, 70, 70, 75, 75, 82, 108, 109, 125, 126, 154, 154, 184, 184, 186, 208, 215, 216, 233, 277, 288, 289], "ζ = 1/8*": [11, 11, 17, 65, 66, 79, 79, 82, 108, 108, 125, 127, 154, 154, 184, 184, 186, 212, 216, 216, 232, 281, 288, 289], "ζ = 1/4*": [21, 21, 33, 58, 58, 78, 84, 84, 107, 107, 127, 127, 153, 153, 184, 184, 186, 216, 216, 221, 232, 288, 289, 291], "ζ = 3/8*": [31, 31, 47, 51, 51, 70, 87, 87, 106, 106, 127, 131, 153, 153, 184, 184, 186, 216, 216, 228, 231, 288, 289, 302], "ζ = 1/2": [38, 38, 45, 45, 57, 62, 88, 89, 105, 105, 127, 132, 153, 153, 184, 184, 186, 216, 216, 230, 231, 288, 288, 306]}}, "density_of_states": {"bin_width_cm-1": 20, "percent_of_modes": [0, 1, 5, 11, 12, 13, 7, 1, 8, 11, 8, 7, 5, 4, 5, 1]}, "mean_frequency_cm-1": 155, "mean_frequency_by_element_cm-1": {"Eu": 93, "Zn": 131, "As": 150, "F": 246}, "debye_temperature_of_the_mean_frequency_K": 298, "widest_gap_cm-1": 17, "branch_groups": [{"branches": 12, "range_cm-1": [0, 136], "kinetic_energy_percent": {"Eu": 48, "Zn": 32, "As": 18}}, {"branches": 12, "range_cm-1": [153, 306], "kinetic_energy_percent": {"F": 48, "As": 32, "Zn": 18}}], "zero_point_energy_meV_per_atom": 28.9, "vibrational_free_energy_meV_per_atom": {"50 K": 28, "100 K": 24, "200 K": 2, "298 K": -30, "600 K": -172, "1000 K": -420}, "vibrational_entropy_J_per_K_mol_atoms": {"50 K": 4.5, "100 K": 13.2, "200 K": 26.8, "298 K": 36.0, "600 K": 52.9, "1000 K": 65.6}, "isochoric_heat_capacity_J_per_K_mol_atoms": {"50 K": 8.4, "100 K": 16.6, "200 K": 22.1, "298 K": 23.6, "600 K": 24.6, "1000 K": 24.8}, "isochoric_specific_heat_at_298_K_J_per_g_K": 0.303, "mean_on_site_force_constant_N_per_m": {"Eu": 92, "Zn": 75, "As": 111, "F": 70}, "rms_displacement_along_one_axis_at_298_K_Å": {"Eu": 0.097, "Zn": 0.107, "As": 0.094, "F": 0.105}, "rms_displacement_along_one_axis_at_0_K_Å": {"Eu": 0.037, "Zn": 0.048, "As": 0.043, "F": 0.063}, "rms_displacement_by_axis_at_298_K_Å": {"Eu": {"c": 0.108, "perpendicular to c": 0.092}, "Zn": {"c": 0.116, "perpendicular to c": 0.103}, "As": {"c": 0.096, "perpendicular to c": 0.093}, "F": {"c": 0.112, "perpendicular to c": 0.101}}}, "ground_state": {"method": "r²SCAN", "program": "dft", "energy_above_hull_meV_per_atom": 0, "magnetic_order": "antiferromagnetic"}, "notes_on_the_results": {"notes": ["With so small a gap the electrons are smeared by 0.15 eV, as a metal's are, which can put some of them across it.", "The band gap in r²SCAN is too small for Born charges, so the LO–TO splitting is left out near Γ, and the top of each band of modes may be too low. So may the highest frequency, and any gap between the bands may be too wide or not be real.", "The zone's boundary is listed only where a wave doubles the cell. The softest mode there has 81% of its kinetic energy on Eu, and moves the atoms mostly perpendicular to c.", "The forces are those of its calculated antiferromagnetic order at 0 K.", "The remaining notes are on the crystal's structure and ground state.", "Going by its formulas, the lowest mixture of competing phases holds more trivalent Eu than the crystal does. r²SCAN binds that ion too weakly, and so puts the crystal too low against that mixture."]}, "run_times": {"this_property": ["r²SCAN single point, 35 runs (spin-polarised): from 30 s (16 atoms, 288 k-points) to 2.8 min (32 atoms, 144 k-points) on 16 vCPUs (AMD EPYC), summing to 64 min.", "phonopy, phonon spectrum and thermal properties from given force constants (8 atoms): 2 s on 4 vCPUs (AMD EPYC).", "phonopy, phonon density of states from given force constants (8 atoms): 2 s on 4 vCPUs (AMD EPYC).", "phonopy, phonon dispersion from given force constants (8 atoms): 2 s on 4 vCPUs (AMD EPYC).", "Together these used 17 vCPU-hours."]}}